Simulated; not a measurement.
{"formula": "YCoRu", "space_group": "Imma", "property": "relaxed structure and formation energy", "method": {"name": "r²SCAN", "program": "dft", "known_error": "On magnetic metals in our tests, it missed measured formation enthalpies by 0.08 eV per atom and volumes by 2% on average. Its competing phases and elements may have used any of our builds. Put on one zero, their energies agreed within 0.13 meV per atom in nine of ten, but about one magnetic run in fifty ended in another state."}, "notes": ["A learned potential took the relaxation's first steps, and DFT finished it. No distortion of lower symmetry was looked for, except any that an order of spins or orbitals brings, so the crystal may be unstable against one.", "The hull is built from a list of measured and predicted phases of these elements, in the same method. Most of those were relaxed by a learned potential and then loosely by DFT, which in a few left the potential's cell as it was.", "In our tests the cohesive energies of 22 transition metals missed by 0.4 eV per atom on average, and a compound carries its elements' errors in proportion.", "The states at the Fermi level are averaged over about 0.1 eV.", "The formation energy is relative to hcp Y (ferromagnetic in r²SCAN, unlike the real metal; the moments lower that metal by about 40 meV per Y atom), ferromagnetic fcc Co (lower in r²SCAN than its usual form) and hcp Ru.", "Our list of phases has no other structure of this formula, so none was compared.", "r²SCAN puts the magnetic metals Cr, Fe and Co too low in energy beside many of their compounds, so one that has been made can seem unstable, most of all where that element is among its competing phases. In our tests, the formation energies of CoSb, Co₂P, Zr₂Co, HfCo₂, FeGe, FeSi and Cr₃Si lay about 0.1 to 0.2 eV per atom above measured ones, but those of Pt's alloys with Cr or Fe (CrPt₃, FePt, FePt₃ and Fe₃Pt) lay about as far below.", "r²SCAN can give a metal moments that are too large, or that the real one lacks, and can choose the wrong order."], "values": {"formation_energy_eV_per_atom": -0.229, "energy_above_hull_meV_per_atom": 7, "cohesive_energy_eV_per_atom": 5.28, "band_gap_eV": 0.0, "states_at_fermi_level_per_eV_per_atom": 0.56, "unenhanced_sommerfeld_coefficient_mJ_per_K2_per_mol_of_atoms": 1.32, "density_g_per_cm3": 8.22, "volume_Å3_per_atom": 16.76, "magnetic_order": "antiferromagnetic", "kind_of_order_is_decided_in_this_method": true, "net_moment_μB_per_formula_unit": 0.0, "dimensions_of_bonding": 3, "is_polar": false, "nearest_neighbours_Å": {"Co–Ru": 2.59, "Y–Ru": 2.96}, "neighbours": {"Y": "6 Ru (2 at 2.96 and 4 at 3.12 Å), 6 Co (2 at 3.03 and 4 at 3.07 Å) and 4 Y (2 at 3.19 and 2 at 3.21 Å)", "Co": "4 Ru at 2.59 Å, 2 Co at 2.68 Å and 6 Y (2 at 3.03 and 4 at 3.07 Å) [icosahedron]", "Ru": "4 Co at 2.59 Å, 2 Ru at 2.62 Å and 6 Y (2 at 2.96 and 4 at 3.12 Å) [icosahedron]"}, "lowest_mixture_of_other_formulas": [{"formula": "Y3Co8", "space_group": "Im-3m", "share_of_atoms": 0.458, "formation_energy_eV_per_atom": -0.14, "structure_is_by_analogy": true}, {"formula": "YRu2", "space_group": "P6_3/mmc", "share_of_atoms": 0.438, "formation_energy_eV_per_atom": -0.314, "structure_is_from": "the Materials Project"}, {"formula": "Y3Ru2", "space_group": "I4/mmm", "share_of_atoms": 0.104, "formation_energy_eV_per_atom": -0.331, "structure_is_by_analogy": true}], "energy_above_that_mixture_meV_per_atom": 7}, "structure": {"cell": {"a": 5.237, "b": 5.36, "c": 7.167}, "sites": [["Y", "4e", 0, 0.25, 0.6209], ["Co", "4a", 0, 0, 0], ["Ru", "4c", 0.25, 0.25, 0.25]], "relaxed_in": "r²SCAN", "before_relaxation": {"source": "a calculated one from the Alexandria database", "space_group": "Imma", "cell": {"a": 5.184, "b": 5.187, "c": 7.458}, "sites": [["Y", "4e", 0, 0.25, 0.6239], ["Co", "4a", 0, 0, 0], ["Ru", "4c", 0.25, 0.25, 0.25]]}}, "run_times": {"relaxation_and_ground_state": ["The learned potential PET-OMat, first guess at the structure, which DFT may not use (6 atoms): 10 s on 4 vCPUs (AMD EPYC).", "r²SCAN single point, 11 runs (6 atoms): from 9 s (5×5×5 k-mesh, spin-polarised) to 21 s (432 k-points, spin-polarised, light settings) on 4 vCPUs, summing to 2.7 min.", "r²SCAN single point, 15 runs (spin-polarised): from 9 s to 22 s (both of those: 12 atoms, 216 k-points, light settings) on 16 vCPUs (AMD EPYC), summing to 3.8 min.", "r²SCAN relaxation, 6 runs (spin-polarised): from 12 s (6 atoms, 7×7×7 k-mesh, 4 steps) to 38 s (12 atoms, 192 k-points, 7 steps) on 16 vCPUs (AMD EPYC), summing to 2.4 min.", "r²SCAN single point with band energies (6 atoms, 10×10×10 k-mesh, bands at 578 k-points, spin-polarised): 22 s on 16 vCPUs (AMD EPYC).", "Together these used 1.9 vCPU-hours."]}}